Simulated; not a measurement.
{"formula": "SrAu2GeSe4", "space_group": "I222", "property": "Seebeck coefficient against doping and temperature", "of": {"carriers": "electrons"}, "method": {"name": "Boltzmann equation at a constant relaxation time, on r²SCAN's bands with spin–orbit coupling and without rVV10", "program": "The DFT code and BoltzTraP2 26.3.1", "known_error": "In our tests on 18 doped crystals with gaps under 1 eV in r²SCAN, it missed 76 measured coefficients by 24 μV/K in the median, and nine in ten by under 100."}, "notes": ["BoltzTraP2 interpolated the bands from 143 k-points that symmetry leaves distinct, and misses further points near the edges by about 1 meV.", "Each mass is that of one parabolic band with as many electrons and the same conductivity or Seebeck coefficient. Those are of the electrons alone, and count the undoped crystal's own among them.", "The values without an axis are for grains of all orientations side by side.", "While one sign of carrier conducts, the coefficient depends on how the relaxation time changes with energy, and not on its length. The second set of values has scattering in proportion to the density of states, which in doped crystals missed measurements by more, nearly always falling short, and sometimes had the wrong sign.", "Doping only moves the Fermi level in the static crystal's bands, which is crude at 10²¹ per cm³. Phonon drag and polarons are left out, and whether the crystal can be so doped or so heated isn't calculated."], "caution": "Some of these results are doubtful; see the notes after them.", "structure": {"cell": {"a": 6.666, "b": 7.751, "c": 8.175}, "sites": [["Sr", "2a", 0, 0, 0], ["Au", "4h", 0.5, 0.3103, 0], ["Ge", "2d", 0, 0.5, 0], ["Se", "8k", 0.2009, 0.3219, 0.1726]], "relaxed_in": "r²SCAN+rVV10", "starting_structure": "a calculated one, made by putting other elements into a structure from the Materials Project or the Crystallography Open Database and relaxing it with the learned potential PET-OMat"}, "values": {"net_doping_per_cm3": [1e+18, 1e+19, 1e+20, 1e+21], "seebeck_coefficient_microvolt_per_K": {"300 K": [-411, -223, -87, -47], "600 K": [-520, -328, -156, -73], "900 K": [-311, -392, -216, -93]}, "seebeck_coefficient_with_scattering_by_density_of_states_microvolt_per_K": {"300 K": [-348, -162, -48, 38], "600 K": [-444, -252, -90, 33], "900 K": [-254, -304, -129, 14]}, "seebeck_coefficient_by_axis_microvolt_per_K": {"a": {"300 K": [-415, -228, -92, -52], "600 K": [-530, -336, -164, -78], "900 K": [-462, -405, -225, -97]}, "b": {"300 K": [-408, -220, -83, -34], "600 K": [-513, -320, -149, -59], "900 K": [-330, -381, -204, -79]}, "c": {"300 K": [-411, -223, -87, -52], "600 K": [-518, -327, -157, -81], "900 K": [-153, -389, -220, -102]}}, "conductivity_over_relaxation_time_1e18_per_ohm_m_s": {"300 K": [0.057, 0.57, 5.6, 38], "600 K": [0.055, 0.55, 5.3, 35], "900 K": [0.086, 0.5, 4.7, 31]}, "conductivity_over_relaxation_time_by_axis_1e18_per_ohm_m_s": {"a": {"300 K": [0.056, 0.56, 5.9, 47], "600 K": [0.057, 0.57, 5.7, 42], "900 K": [0.08, 0.53, 5.1, 37]}, "b": {"300 K": [0.067, 0.66, 6.2, 35], "600 K": [0.062, 0.61, 5.7, 32], "900 K": [0.089, 0.53, 4.8, 28]}, "c": {"300 K": [0.049, 0.49, 4.8, 33], "600 K": [0.047, 0.47, 4.5, 31], "900 K": [0.088, 0.43, 4.0, 27]}}, "undoped_seebeck_coefficient_microvolt_per_K": {"600 K": -33, "900 K": -19}, "undoped_seebeck_coefficient_with_scattering_by_density_of_states_microvolt_per_K": {"600 K": -85, "900 K": -4}, "undoped_seebeck_coefficient_by_axis_microvolt_per_K": {"a": {"600 K": -422, "900 K": -293}, "b": {"600 K": -89, "900 K": -59}, "c": {"600 K": 234, "900 K": 175}}, "undoped_conductivity_over_relaxation_time_1e18_per_ohm_m_s": {"600 K": 0.0038, "900 K": 0.07}, "undoped_conductivity_over_relaxation_time_by_axis_1e18_per_ohm_m_s": {"a": {"600 K": 0.0027, "900 K": 0.052}, "b": {"600 K": 0.004, "900 K": 0.07}, "c": {"600 K": 0.0048, "900 K": 0.087}}, "undoped_carriers_of_each_sign_per_cm3": {"600 K": 3.6e+16, "900 K": 7.1e+17}, "fermi_level_above_the_conduction_band_bottom_eV": {"300 K": [-0.06, 0.01, 0.13, 0.41], "600 K": [-0.17, -0.05, 0.11, 0.38], "900 K": [-0.3, -0.14, 0.06, 0.35]}, "conductivity_mass_in_electron_masses": {"300 K": [0.49, 0.49, 0.5, 0.74], "600 K": [0.51, 0.51, 0.53, 0.81], "900 K": [0.57, 0.57, 0.61, 0.92]}, "seebeck_mass_in_electron_masses": {"300 K": [0.53, 0.54, 0.66, 1.6], "600 K": [0.63, 0.63, 0.7, 1.3], "900 K": [0.73, 0.74, 0.79, 1.1]}, "highest_power_factor_over_relaxation_time_1e10_W_per_m_K2_s": {"300 K": 8.3, "600 K": 19, "900 K": 29}, "doping_at_that_power_factor_per_cm3": {"300 K": 1e+21, "600 K": 1e+21, "900 K": 6e+20}, "seebeck_coefficient_at_that_power_factor_microvolt_per_K": {"300 K": -47, "600 K": -74, "900 K": -118}, "with_a_coefficient_of_at_least_100_microvolt_per_K": {"highest_power_factor_over_relaxation_time_1e10_W_per_m_K2_s": {"300 K": 4.3, "600 K": 15}, "doping_at_that_power_factor_per_cm3": {"300 K": 7e+19, "600 K": 3e+20}, "seebeck_coefficient_at_that_power_factor_microvolt_per_K": {"300 K": -102, "600 K": -101}}, "gap_of_these_bands_eV": 0.71}, "ground_state": {"method": "r²SCAN+rVV10", "program": "dft", "energy_above_hull_meV_per_atom": 33, "magnetic_order": "none"}, "notes_on_the_results": {"notes": ["The undoped crystal's own electrons and holes change the coefficient by 10 μV/K or more up to 10¹⁸ per cm³ at 900 K, and the second set's often at heavier doping and lower temperature too. Those values hang on the gap, and on giving electrons and holes the same relaxation time. r²SCAN usually makes a gap too narrow. HSE06 gives these bands a gap of 1.11 eV.", "The bands have a gap of 0.71 eV, against a gap of 0.74 eV without spin–orbit coupling.", "Within 0.3 eV of their bottom, the conduction bands have minima at the zone-boundary point k = (0, 0, 1) (one valley) and at Γ (one valley, 0.08 eV higher). Here k is in the reciprocal axes of the conventional cell. Valleys with a barrier of under 15 meV between them count as one.", "The undoped values hang on the gap, and the coefficient above all on the assumption that electrons and holes have the same relaxation time. At 600 K they hold only for a perfect crystal, since a real one's defects can outnumber so few carriers. At 300 K the gap is too wide for the sums to give them.", "The highest power factor is sought among the dopings of 10¹⁷ to 10²¹ per cm³ that give the coefficient the carriers' own sign, and leave the Fermi level within 0.5 eV of the gap. At 300 K it is still rising at one of those limits. At 300 and 600 K its coefficient is under 100 μV/K in size, so the carriers' own conduction of heat would leave a poor thermoelectric.", "The remaining notes are on the crystal's structure and ground state.", "At its size, the gap in r²SCAN+rVV10 is typically 20 to 40% too narrow, by our tests, and can be under half the real one."]}, "run_times": {"this_property": ["r²SCAN single point, 2 runs (8 atoms): 9 s (45 k-points) and 16 s (192 k-points) on 4 vCPUs (AMD EPYC).", "r²SCAN single point with band energies, 2 runs (8 atoms, 108 k-points): 14 s (bands at 4 k-points) and 32 s (bands at 95 k-points) on 4 vCPUs (AMD EPYC).", "r²SCAN+SOC single point with band energies, 3 runs (8 atoms, 96 k-points): from 19 s (bands at 65 k-points) to 29 s (bands at 38 k-points) on 16 vCPUs, summing to 70 s.", "BoltzTraP2, band interpolation and Boltzmann transport (8 atoms, 8 bands, 143 irreducible k-points): 5 s on 4 vCPUs (Intel Xeon).", "BoltzTraP2, band interpolation and search for valleys (8 atoms, 8 bands, 143 irreducible k-points): 2 s on 4 vCPUs (Intel Xeon).", "Together these used 24 vCPU-minutes."]}}